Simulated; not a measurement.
{"material": "amorphous Ge₂₆Te₄₉S₂₅", "nominal_atomic_percent": {"Ge": 26.0, "S": 25.0, "Te": 49.0}, "how_its_cells_were_made": "A learned potential (a NEP) cooled 6 melts of about 100 atoms (starting temperature 1200 K) at 0.7 K/ps, under 0.3 GPa, and another, PET-MAD, annealed them. VASP, in r²SCAN+rVV10 without spin, then relaxed each glass's atoms and volume at 0 K. The melts were cooled under a load, which was chosen to bring six trial glasses near their measured densities. So fast a quench leaves more disorder than a real glass has, and the composition may really crystallise or unmix.", "cell": "Number 6 of 6. One cell's values scatter about the glass's.", "atoms_in_the_cell": {"Ge": 26, "S": 25, "Te": 49}, "structure": {"method": "A learned potential's quench, last relaxed in r²SCAN+rVV10 by our DFT code.", "cubic_cell_side_angstrom": 14.746, "positions_angstrom": {"Ge": [[9.43, 5.6, 6.53], [5.38, 10.03, 3.79], [11.75, 3.94, 5.69], [0.92, 0.9, 0.23], [2.8, 11.37, 5.83], [2.34, 13.4, 9.86], [3.2, 5.44, 9.35], [1.5, 11.08, 9.69], [0.05, 5.34, 10.89], [11.95, 0.14, 0.74], [13.92, 1.98, 3.27], [12.81, 14.52, 3.03], [3.67, 11.25, 12.34], [6.54, 5.07, 8.41], [4.26, 9.29, 0.52], [4.49, 0.9, 1.2], [8.98, 10.03, 10.51], [0.55, 6.78, 7.55], [0.23, 10.3, 7.7], [6.71, 9.34, 12.87], [4.05, 2.73, 14.34], [6.52, 7.27, 5.73], [5.5, 9.54, 8.66], [4.36, 2.09, 10.03], [13.43, 13.23, 9.72], [9.68, 12.91, 3.13]], "S": [[5.56, 5.37, 6.44], [1.25, 9.76, 5.81], [5.04, 8.03, 13.56], [6.04, 10.06, 1.64], [5.3, 5.93, 10.06], [8.55, 6.06, 8.54], [2.61, 7.32, 8.28], [2.97, 10.93, 14.42], [4.1, 11.15, 7.6], [2.99, 13.33, 12.04], [13.82, 8.42, 8.04], [7.57, 8.34, 11.05], [3.58, 11.32, 3.73], [9.57, 3.43, 6.07], [11.0, 14.29, 4.34], [8.5, 6.76, 4.82], [2.25, 5.31, 11.39], [0.05, 2.65, 1.3], [5.91, 11.36, 12.22], [7.15, 8.92, 7.06], [4.9, 7.9, 4.35], [2.88, 9.74, 10.87], [2.84, 8.16, 1.77], [14.46, 5.05, 8.7], [11.6, 6.04, 6.54]], "Te": [[2.38, 14.33, 1.91], [13.2, 12.2, 7.31], [11.0, 2.32, 14.46], [6.29, 2.95, 13.0], [0.47, 0.42, 9.73], [9.51, 12.34, 7.54], [14.32, 12.39, 3.12], [14.18, 11.32, 11.27], [14.27, 7.77, 11.76], [2.04, 1.98, 12.9], [14.29, 6.28, 1.55], [9.83, 10.34, 3.71], [13.55, 7.86, 3.67], [4.16, 0.15, 6.05], [4.59, 14.36, 8.8], [0.45, 5.94, 5.14], [13.83, 14.23, 13.78], [3.8, 4.99, 0.84], [3.53, 3.91, 3.37], [11.56, 7.97, 11.7], [7.26, 13.63, 3.85], [6.61, 0.29, 12.45], [8.74, 2.09, 1.36], [1.59, 13.64, 6.02], [3.09, 3.28, 7.95], [11.14, 4.1, 10.53], [11.5, 6.04, 14.15], [13.28, 11.43, 0.75], [0.65, 2.25, 5.41], [9.94, 6.36, 1.73], [6.95, 2.54, 9.04], [12.1, 3.82, 3.13], [10.9, 9.13, 9.08], [7.86, 4.72, 1.06], [13.06, 2.0, 6.83], [5.56, 2.06, 3.31], [11.29, 14.21, 10.79], [7.12, 11.27, 5.34], [7.12, 1.03, 6.68], [8.77, 9.59, 14.41], [13.46, 3.25, 11.79], [11.66, 9.4, 1.71], [1.08, 7.96, 14.72], [6.06, 13.87, 0.17], [9.77, 11.41, 12.6], [9.44, 4.75, 12.64], [9.8, 0.12, 8.52], [9.78, 13.5, 0.62], [7.39, 11.72, 9.27]]}}, "density": {"method": "The volume that VASP's r²SCAN+rVV10 gave after the learned potential's quench.", "known_error": "It was about 4% under the measured density in 32 chalcogenide glasses and films.", "g_per_cm3": 4.63}, "thermal_conductivity": {"method": "Calculated by the harmonic theory of Allen and Feldman, in r²SCAN+rVV10 without spin, by our plane-wave PAW DFT code. That relaxed the cell's atoms again at its volume, to 0.003 eV/Å, and found its force constants by perturbation theory, at 300 eV and Γ. They were interpolated to 4×4×4 wavevectors, with the long-ranged forces of the Born charges. A mode's diffusivity sums its couplings to the others by the heat flux, and we gave that sum's delta function a Gaussian's standard deviation of 0.4 meV, which is four spacings of the lower half of the modes. The modes have Bose–Einstein statistics, and the structure is frozen at every temperature. Anharmonicity, the long free paths of sound waves, any electrons' heat and a film's interfaces are left out.", "known_error": "It usually reads low, and it failed its check on changes. For about 35 chalcogenide glasses and films at room temperature, it gave a median of about 0.75 of the measured value, and 0.6 to 1.15 for eight in ten. Most bulk selenides read about 0.7, as did Ge₂Sb₂Te₅, the best-measured film, while one laboratory's films and two Te-rich glasses mostly read high. It followed the changes among bulk Ge–Ga–Se glasses, but among like tellurides it did worse than assuming none. Other temperatures are unchecked, and many such glasses soften or crystallise below 600 K.", "at_300_k_w_per_m_k": 0.125, "along_x_y_and_z_at_300_k_w_per_m_k": [0.139, 0.12, 0.116], "by_temperature_w_per_m_k": {"100 K": 0.114, "150 K": 0.12, "200 K": 0.123, "250 K": 0.124, "300 K": 0.125, "400 K": 0.126, "500 K": 0.126, "600 K": 0.127}}, "dielectric_response": {"method": "Perturbation theory in r²SCAN+rVV10 by our DFT code, on one shifted k-point, with the ions' part from the harmonic modes at Γ. One soft mode can dominate that part in a cell.", "known_error": "These weren't checked against measurements, and defect levels in a quenched cell's gap can inflate them. In 99 chalcogenide cells the electronic constant was a median 6% above that of a method in VASP, and the static one 9%. In this cell, the program warned that the k-points may be too few for this response.", "electronic_dielectric_constant": 10.1, "static_dielectric_constant": 15.9, "mean_born_charges_e": {"Ge": 2.33, "S": -1.91, "Te": -0.26}}, "run_times": ["r²SCAN+rVV10 relaxation, perturbation theory with a field and Allen–Feldman sums in our DFT code (100 atoms): 978 s on 16 vCPUs (AMD EPYC)."]}